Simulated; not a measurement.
{"formula": "SnGeTe2", "space_group": "R3m", "property": "point defect", "of": {"defect": "N on Te's site", "site": ["Te", "3a", 0, 0, 0.7841]}, "method": {"name": "HSE06 supercell at one k-point, with the atoms held where r²SCAN+rVV10 left them after a search in PBEsol, and corrected for its size", "program": "VASP 6.6.1, with our DFT code for the band gap and the permittivities, and pydefect 0.10.1 for the correction", "known_error": "Only two deep acceptors' levels were checked, which were 0.06 and 0.13 eV deeper than measured."}, "notes": ["Only the nearest neighbours are listed, so longer bonds may be left out.", "A shallow level's depth isn't the hybrid's own, since the model takes its mass and permittivity from the study in r²SCAN.", "The remaining notes are on the crystal's structure and ground state.", "With spin–orbit coupling a gap in r²SCAN+rVV10 is usually too narrow, so it needn't be nearer the real one than the gap without."], "caution": "Some of these results are doubtful; see the notes after them.", "values": {"host_band_gap_eV": 0.28, "stable_charges": [0, -1], "transition_levels": [{"charges": "0/-1", "above_valence_band_eV": 0.0, "below_conduction_band_eV": 0.28, "kind": "shallow acceptor"}]}, "structure": {"cell": {"a": 4.184, "c": 24.708}, "sites": [["Sn", "3a", 0, 0, 0], ["Ge", "3a", 0, 0, 0.1752], ["Te", "3a", 0, 0, 0.5974], ["Te", "3a", 0, 0, 0.7841]], "relaxed_in": "r²SCAN+rVV10", "starting_structure": "a calculated one from the Alexandria database"}, "ground_state": {"method": "r²SCAN+rVV10", "program": "our DFT code", "energy_above_hull_meV_per_atom": 63, "magnetic_order": "none"}, "notes_on_the_results": {"notes": ["Charges from +1 to −1 were calculated, in a supercell of 48 atoms whose images lie 12.0 Å apart. There, at one mean-value k-point, away from Γ, VASP relaxed nine defect structures with PBEsol, and then, with r²SCAN+rVV10, the best at each charge that the defect held. A relaxation stops, often at its first step in the second functional, once it is predicted to gain under 4 meV more in the first or 8 meV in the second, and that gain is counted. One that runs out of steps may have up to 50 meV left. The size correction (after Kumagai and Oba) uses a static permittivity of 23 to 30 by axis. Of two sites it is on the one that is lowest at a charge of −1, by 0.45 eV in PBEsol. Its other charges were started only there, and on another site its levels may differ.", "VASP then ran HSE06 on two of the defect's structures and on the perfect cell, with the atoms held. Those are the states that were stable in r²SCAN or might become so, and the hybrid hasn't tested any other charge. The valence-band top is the perfect cell's highest level, moved by r²SCAN's step from its k-point to the true top, and the gap of 0.3 eV is HSE06's by our DFT code. Spin–orbit coupling is left out, and may narrow that gap by up to a few tenths of an eV.", "As the Fermi level rises through the gap, the defect's charge goes from 0 to −1. (0/−1) is shallow: no deeper state of its hole was found, and a hydrogen-like model with a calculated band mass of 0.4 free-electron masses binds it by under 0.01 eV. No positive state was found to be stable in the gap.", "Counting from the valence-band top, the study from r²SCAN+rVV10's energies, in the same gap, has (0/−1) shallow, under 0.01 eV from the valence-band top by a hydrogen-like model.", "At a charge of −1, it has 3 Ge at 1.94 Å, where Te had 3 Ge at 2.81 Å, and lies 0.9 Å off the site.", "In HSE06 some of the charge is in a band at a charge of 0, so that state is left out.", "These further numbers aren't settled. A state at a charge of 0 isn't counted, since some of the charge is in a band. If it is counted, then by HSE06's own states, at 0 and −1, (0/−1) lies 0.14 eV inside the valence band. The energy of so spread a hole depends on the cell. At its one k-point, the perfect crystal's highest filled level lies 0.25 eV below the valence-band top, and the hole gains up to 0.09 eV by exchange with itself.", "The remaining notes are on the crystal's structure and ground state.", "Another structure of this formula, one from Alexandria in space group R-3m, lies 27 meV per atom below the crystal.", "In r²SCAN+rVV10, a gap as narrow as this crystal's is often half the real one, or less."]}, "run_times": {"this_property": ["Our DFT code, r²SCAN single point, 2 runs (4 atoms): 3 s (100 k-points) and 6 s (392 k-points) on 4 vCPUs (AMD EPYC).", "Our DFT code, r²SCAN single point with band energies, 6 runs (4 atoms): from 4 s (242 k-points, bands at 9 k-points) to 9 s (242 k-points, bands at 151 k-points) on 4 vCPUs (AMD EPYC), summing to 40 s.", "Our DFT code, HSE06 single point with band energies (4 atoms, 196 k-points, bands at 7 k-points): 1.7 min on 16 vCPUs (AMD EPYC).", "Our DFT code, r²SCAN DFPT Γ-point phonons, permittivity and Born charges with their ground state (4 atoms, 242 k-points, 1,024-point k-mesh for the density and further k-points of its own for the field's response): 35 s on 16 vCPUs (AMD EPYC).", "pydefect, finite-size charge corrections, 9 runs: 2 to 3 s each on 4 vCPUs (AMD EPYC), summing to 23 s.", "Its runs, timed or not, include those on the perfect crystal, and the semilocal search for the defect's structures."]}}